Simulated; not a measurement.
{"formula": "C30H34", "space_group": "P-1", "property": "effective masses", "method": {"name": "r²SCAN+rVV10 without spin–orbit coupling or phonons, as the bare bands' conductivity masses, averaged over each edge's carriers at 300 K", "program": "The DFT code and BoltzTraP2 26.3.1", "known_error": "We have no test on crystals of molecules, whose masses depend strongly on the functional, and whose real carriers often hop as small polarons."}, "notes": ["A carrier's mass is the harmonic mean over directions.", "The distance to the next band is the least at one k-point, among the states within 0.1 eV of the edge.", "Coordinates of k are in the reciprocal axes of the conventional cell."], "caution": "The crystal's structure or ground state is in some doubt; see the notes after the results.", "structure": {"cell": {"a": 7.402, "b": 9.107, "c": 9.128, "alpha": 108.46, "beta": 107.4, "gamma": 94.6}, "sites": [["C", "2i", 0.0005, 0.471, 0.1439], ["C", "2i", -0.0017, 0.4376, 0.2849], ["C", "2i", 0.0649, 0.7121, 0.7263], ["C", "2i", 0.0642, 0.6563, 0.012], ["C", "2i", 0.0645, 0.6262, 0.155], ["C", "2i", 0.1275, 0.8378, 0.8796], ["C", "2i", 0.127, 0.8105, 0.0185], ["C", "2i", 0.129, 0.7519, 0.3084], ["C", "2i", 0.1857, 0.8625, 0.438], ["C", "2i", 0.2555, 0.0017, 0.5866], ["C", "2i", 0.3214, 0.149, 0.5547], ["C", "2i", 0.3941, 0.2945, 0.7109], ["C", "2i", 0.4309, 0.2612, 0.1993], ["C", "2i", 0.4534, 0.443, 0.6804], ["C", "2i", 0.4816, 0.4094, 0.1651], ["H", "2i", 0.0484, 0.5344, 0.4022], ["H", "2i", 0.0673, 0.7349, 0.6172], ["H", "2i", 0.1411, 0.023, 0.6402], ["H", "2i", 0.1751, 0.9564, 0.8871], ["H", "2i", 0.1748, 0.9067, 0.1364], ["H", "2i", 0.2007, 0.1679, 0.4629], ["H", "2i", 0.281, 0.3114, 0.7662], ["H", "2i", 0.3036, 0.2633, 0.2367], ["H", "2i", 0.3312, 0.4594, 0.5872], ["H", "2i", 0.3751, 0.9819, 0.6794], ["H", "2i", 0.3574, 0.4235, 0.0722], ["H", "2i", 0.4027, 0.1545, 0.0916], ["H", "2i", 0.4349, 0.1284, 0.5009], ["H", "2i", 0.4032, 0.6028, 0.8879], ["H", "2i", 0.4313, 0.5722, 0.3725], ["H", "2i", 0.4498, 0.7477, 0.7006], ["H", "2i", 0.5168, 0.2752, 0.8011]], "relaxed_in": "r²SCAN+rVV10", "starting_structure": "a measured one from the Crystallography Open Database"}, "values": {"electron_mass_mₑ": 2.8, "electron_masses_by_direction_mₑ": {"at 13° from [011]": 1.2, "at 13° from [01−1]": 4.6, "at 5° from the normal to the bc plane": 25}, "electron_density_of_states_mass_mₑ": 3.7, "effective_density_of_conduction_states_at_300_K_per_cm3": 1.8e+20, "conduction_bottom_at": "Γ", "distance_to_the_next_conduction_band_eV": 1.54, "hole_mass_mₑ": 2.6, "hole_masses_by_direction_mₑ": {"at 5° from [011]": 0.94, "at 7° from [01−1]": 15, "at 6° from the normal to the bc plane": 32}, "hole_density_of_states_mass_mₑ": 5.7, "effective_density_of_valence_states_at_300_K_per_cm3": 3.4e+20, "valence_top_at": "zone-boundary point k = (0, 0.5, −0.5)", "distance_to_the_next_valence_band_eV": 1.46}, "ground_state": {"method": "r²SCAN+rVV10", "program": "dft", "energy_above_hull_meV_per_atom": 145, "magnetic_order": "none"}, "notes_on_the_results": {"notes": ["The remaining notes are on the crystal's structure and ground state.", "Its volume ends 8% smaller than in the measured structure from which it began. The calculation leaves out thermal and zero-point expansion.", "In our tests on crystals of molecules, so narrow a gap in r²SCAN+rVV10 was typically 25 to 40% narrower than HSE06's, which may itself be too narrow."]}, "run_times": {"this_property": ["r²SCAN+rVV10 single point with band energies, 5 runs (64 atoms, 3×3×3 k-mesh): from 25 s (bands at 61 k-points) to 72 s (bands at 320 k-points) on 16 vCPUs (Intel Xeon), summing to 3.9 min.", "BoltzTraP2, band interpolation and Boltzmann transport (64 atoms, 2 bands, 580 irreducible k-points): 6 s on 4 vCPUs (AMD EPYC).", "Together these used 63 vCPU-minutes."]}}